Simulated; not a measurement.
{"formula": "Sr2CrPaS6", "space_group": "P2_1/c", "property": "magnetic ground state among collinear orders", "method": {"name": "r²SCAN", "program": "dft", "known_error": "On insulators without a U in our tests, it told rightly whether a magnet has a net moment or is an antiferromagnet in 124 of 135, missed measured ordered moments by 0.4 μB on average, and gave an order to 9 of 22 that really have none. Its competing phases and elements may have used any of our builds. Put on one zero, their energies agreed within 0.13 meV per atom in nine of ten, but about one magnetic run in fifty ended in another state."}, "notes": ["The moments are spins alone, and a site's is that within a sphere whose radius is about 0.4 of its atom's shortest bond.", "The values with spin–orbit coupling rest on a further run, with no atom moved and the spins started along c. All the others leave it out.", "Few compounds of Pa have been made, so a missing competing phase is likelier than usual."], "caution": "Some of these results are doubtful; see the notes after them.", "values": {"magnetic_order": "antiferromagnetic", "kind_of_order_is_decided_in_this_method": true, "net_moment_μB_per_formula_unit": 0.0, "site_moments_μB": {"Cr": [2.71, -2.71]}, "with_spin_orbit": {"sizes_of_spin_moments_μB": {"Cr": 2.71}}, "without_it_on_the_same_k_points": {"sizes_of_spin_moments_μB": {"Cr": 2.71}}, "list_of_orders": [{"order": "the ground state's order (spins opposed in none of the Cr–Cr pairs at 6.77 Å, all at 6.88 Å and none at 7.07 Å)", "energy_meV_per_magnetic_atom": -7.9}, {"order": "spins opposed in all of the Cr–Cr pairs at 6.77 Å, half at 6.88 Å and all at 7.07 Å", "energy_meV_per_magnetic_atom": -6.5}, {"order": "spins opposed in none of the Cr–Cr pairs at 6.77 Å, half at 6.88 Å and all at 7.07 Å", "energy_meV_per_magnetic_atom": -5.2}, {"order": "spins opposed in all of the Cr–Cr pairs at 6.77 Å, half at 6.88 Å and none at 7.07 Å", "energy_meV_per_magnetic_atom": -4.3}, {"order": "parallel spins", "energy_meV_per_magnetic_atom": 0}]}, "structure": {"cell": {"a": 6.774, "b": 7.073, "c": 11.797, "beta": 124.25}, "sites": [["Sr", "4e", 0.2254, 0.0706, 0.7468], ["Cr", "2a", 0, 0, 0], ["Pa", "2d", 0.5, 0, 0.5], ["S", "4e", 0.1431, 0.211, 0.4549], ["S", "4e", 0.2466, 0.692, 0.455], ["S", "4e", 0.327, 0.0162, 0.239]], "relaxed_in": "r²SCAN", "starting_structure": "a calculated one from the Alexandria database"}, "ground_state": {"method": "r²SCAN", "program": "dft", "energy_above_hull_meV_per_atom": 0}, "notes_on_the_results": {"notes": ["By their coarse meshes of k-points, the list's energies can be several meV off.", "Spins are parallel out to 6.77 Å, and opposed in all of the Cr–Cr pairs at 6.88 Å and in all at 6.94 Å. The spins form alternating (001) layers, 4.9 Å apart. With its spins parallel, the net moment is 3.00 μB per formula unit, which counts the spin outside the spheres too.", "This is the lowest state found from nine collinear starts. The list's distances and energies, per Cr, are from rougher runs with fewer k-points, on the structure relaxed from parallel spins. With the full k-points, and relaxed only where that promised a gain, this state lies 7.9 meV per Cr below parallel spins. Relaxing this order promised next to no gain, so its structure is the one to which the parallel start relaxed. The list leaves out further states, from −4.3 up.", "Without a U, the gap in r²SCAN of a compound with moments on an open d shell can be several times too narrow."]}}